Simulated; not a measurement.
{"formula": "NiIrSbO6", "space_group": "P4_2nm", "property": "piezoelectric response", "method": {"name": "r²SCAN+U (U = 2.4 eV on Ni), from the Berry phases and stresses of strained cells, the Born charges and the vibrations at Γ, at 0 K, with those charges from Berry phases, and with the electronic permittivity in HSE06, in its magnetic order", "program": "dft", "known_error": "In our tests of r²SCAN on three crystals like wurtzite, d₃₃ was 2 to 20% from the measured one, and a soft crystal's coefficients, or those whose electrons' and atoms' parts largely cancel, can be much further off; none of those tests was on a magnet."}, "notes": ["Perturbation theory here doesn't take r²SCAN with spin, so the electronic permittivity, on which k² and g rest in part, is HSE06's. In our tests HSE06's electronic permittivity was 5% below the measured one in MnO, and 7 to 25% below PBEsol+U's in four oxides.", "The coefficients are the independent ones of one domain, in Voigt's notation, with x along a and y in the plane of a and b. e is for a held strain, and d for a free crystal. Both change sign in the inverted crystal.", "The values leave out spin–orbit coupling.", "The remaining notes are on the crystal's structure and ground state.", "The magnetic orders were compared without spin–orbit coupling, which is strong on Ir, and can change which is lowest.", "r²SCAN+U can choose the wrong magnetic order, or give one to a crystal that really has none."], "caution": "Some of these results are doubtful; see the notes after them.", "values": {"largest_longitudinal_e_C_per_m2": 0.14, "largest_longitudinal_d_pC_per_N": 0.6, "largest_shear_d_pC_per_N": 1.4, "size_of_hydrostatic_d_pC_per_N": 0.0, "largest_longitudinal_g_mV_m_per_N": 4.3, "largest_thickness_coupling_k2_percent": 0.0, "largest_shear_thickness_coupling_k2_percent": 0.2, "largest_clamped_film_e31f_C_per_m2": 0.22, "largest_harvesting_figure_GPa": 0.37, "e_C_per_m2": {"e15": -0.16, "e31": -0.04, "e33": 0.14}, "d_pC_per_N": {"d15": -1.4, "d31": -0.2, "d33": 0.5}, "elastic_constants_GPa": {"C11": 269, "C12": 186, "C13": 153, "C33": 450, "C44": 111, "C66": 197}}, "structure": {"cell": {"a": 4.574, "c": 9.334}, "sites": [["Ni", "2a", 0, 0, 0], ["Ir", "2a", 0, 0, 0.3356], ["Sb", "2a", 0, 0, 0.6685], ["O", "4c", 0.1909, 0.1909, 0.4981], ["O", "4c", 0.1934, 0.1934, 0.1701], ["O", "4c", 0.2015, 0.2015, 0.8314]], "relaxed_in": "r²SCAN+U (U = 2.4 eV on Ni)", "starting_structure": "a calculated one from the Alexandria database"}, "ground_state": {"method": "r²SCAN+U", "program": "dft", "energy_above_hull_meV_per_atom": 34, "magnetic_order": "antiferromagnetic"}, "notes_on_the_results": {"notes": ["The longitudinal e is largest in size along c, at +0.14 C/m². Of that, +0.26 comes from the electrons with the atoms held, and −0.12 from the atoms' shifts, to which the vibration at 282 cm⁻¹ (55% Sb and 40% Ir, by kinetic energy) gives −0.25.", "A plate's most nearly longitudinal thickness vibration has a coupling k² of under 0.1%, however the plate is cut. A shear thickness vibration's k² is up to 0.2%, with the normal along any direction normal to c. Its motion is along (x, y, z) = (0.00, 0.00, 1.00) if the normal lies along x, with an e of 0.16 C/m² in size and a stiffness at zero field of 111 GPa. The static permittivity along that normal is 15.6.", "In a film that its substrate holds in the plane, the transverse coefficient e₃₁,f, which is the charge on its faces for a stretch in the plane, is up to 0.22 C/m² in size, with the film's normal along any direction 60° from c. With that normal, e₃₁,f is +0.22 C/m² for a stretch along (x, y, z) = (−0.50, 0.00, 0.87) if the normal lies between x and z, against +0.04 for one across that. Of the +0.22, +0.44 comes from the electrons with the atoms held, and −0.22 from the atoms' shifts, to which the vibration at 577 cm⁻¹ (96% O, by kinetic energy) gives −0.23. The harvesting figure e₃₁,f²/ε is up to 0.37 GPa, with the normal along (x, y, z) = (0.87, 0.00, 0.50), where the film's relative permittivity is 15.1.", "In size, the largest longitudinal d is 0.6 pC/N, along any direction 59° from c. The largest voltage coefficient g of a plate with electrodes on its faces, which is d over the free crystal's permittivity, both along its normal, is 4.3 mV m/N, along any direction 58° from c. The largest shear coefficient of any cut is 1.4 pC/N in size, with the field along any direction normal to c, and the shear in a plane that contains the field. The hydrostatic coefficient, which is the polarisation that an equal pressure on all sides gives, is 0.0 pC/N in size. For a field along the polar axis, in whichever sense gives the larger result, the least of the three principal strain coefficients is −0.2 pC/N. That is no further from zero than its error of 0.8 pC/N, so its sign isn't settled.", "For comparison, the crystal was relaxed again and calculated wholly in PBEsol, with a U of 2.5 eV on Ir and 6.2 eV on Ni. Its volume there is 0.4% larger. Its gap on the k-mesh is then 0.58 eV. That gives a largest longitudinal e of 0.14 C/m² and d of 0.6 pC/N. That relaxation, and any run in PBEsol with phonons or Berry phases, count in this record's times, but not in its values.", "The remaining notes are on the crystal's structure and ground state.", "The crystal has moments on Ir, which has no U, and in our tests on such compounds the gap in r²SCAN+U was typically a third of HSE06's."]}, "run_times": {"this_property": ["r²SCAN+U finite-difference Γ-point phonons with their ground state (36 atoms, 100 k-points, spin-polarised): 54 min on 16 vCPUs (Intel Xeon).", "r²SCAN+U single point with Berry-phase polarisation, 27 runs (36 atoms, spin-polarised): from 33 s to 7.4 min (both of those: 6×6×6 k-mesh) on 16 vCPUs, summing to 82 min.", "HSE06 single point (36 atoms, 32 k-points, spin-polarised): 89 s on 16 vCPUs (AMD EPYC).", "HSE06 DFPT permittivity and Born charges with their ground state (36 atoms, 32 k-points, further k-points of its own for the field's response, spin-polarised): 9.4 min on 32 vCPUs (Intel Xeon).", "PBEsol+U single point, 2 runs (36 atoms, 32 k-points, spin-polarised): 24 to 35 s each on 4 vCPUs (AMD EPYC).", "PBEsol+U single point, 2 runs (36 atoms, spin-polarised): 20 s (100 k-points) and 23 s (128 k-points) on 16 vCPUs (AMD EPYC).", "PBEsol+U search for the lowest filling of the orbitals (36 atoms, 9 k-points, spin-polarised, light settings): 56 s on 4 vCPUs (AMD EPYC).", "PBEsol+U relaxation (36 atoms, 75 k-points, spin-polarised, 6 steps): 31 s on 16 vCPUs (AMD EPYC).", "PBEsol+U single point with band energies, 2 runs (36 atoms, 100 k-points, spin-polarised): 29 s (bands at 16 k-points) and 47 s (bands at 39 k-points) on 16 vCPUs (AMD EPYC).", "PBEsol+U DFPT Γ-point phonons, permittivity and Born charges with their ground state (36 atoms, 100 k-points, further k-points of its own for the field's response, spin-polarised): 15 min on 16 vCPUs (Intel Xeon).", "PBEsol+U single point with Berry-phase polarisation, 5 runs (36 atoms, 7×7×7 k-mesh, spin-polarised): 29 s to 2.3 min each on 16 vCPUs, summing to 6.5 min.", "Together these used 48 vCPU-hours."]}}